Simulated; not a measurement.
{"formula": "Ca2ZnBiSb", "space_group": "Pmmn", "property": "relaxed structure and formation energy", "method": {"name": "r²SCAN+rVV10", "program": "our DFT code"}, "notes": ["A learned potential took the relaxation's first steps, and DFT finished it. No distortion of lower symmetry was looked for, except any that an order of spins or orbitals brings, so the crystal may be unstable against one.", "The hull is built from a list of measured and predicted phases of these elements, in the same method. Most of those were relaxed by a learned potential and then loosely by DFT, which in a few left the potential's cell as it was.", "Without spin–orbit coupling, which lowers free atoms of Tl, Pb, Bi and Po, the cohesive energy is too high.", "Our list of phases has no other structure of this formula, so none was compared.", "Without spin–orbit coupling, the gap in r²SCAN+rVV10 of a compound of Pb, Bi or Po can be far wider than the real one, as it is in PbTe and Bi₂Te₃."], "caution": "Some of these results are doubtful; see the notes after them.", "structure": {"origin_choice": 2, "cell": {"a": 4.529, "b": 8.059, "c": 7.843}, "sites": [["Ca", "4e", 0.25, 0.5088, 0.2242], ["Zn", "2a", 0.25, 0.25, 0.5887], ["Bi", "2b", 0.25, 0.75, 0.6039], ["Sb", "2a", 0.25, 0.25, 0.9191]], "relaxed_in": "r²SCAN+rVV10", "before_relaxation": {"source": "a calculated one from the Alexandria database", "space_group": "Pmmn", "origin_choice": 2, "cell": {"a": 4.605, "b": 8.168, "c": 7.861}, "sites": [["Ca", "4e", 0.25, 0.5131, 0.2246], ["Zn", "2a", 0.25, 0.25, 0.5863], ["Bi", "2b", 0.25, 0.75, 0.6115], ["Sb", "2a", 0.25, 0.25, 0.9223]]}}, "values": {"formation_energy_eV_per_atom": -0.865, "energy_above_hull_meV_per_atom": 10, "cohesive_energy_eV_per_atom": 3.16, "band_gap_eV": 0.1, "gap_is_direct": false, "least_direct_gap_eV": 0.15, "density_g_per_cm3": 5.53, "volume_Å3_per_atom": 28.63, "magnetic_order": "none", "formation_energy_with_spin_orbit_eV_per_atom": -0.853, "band_gap_with_spin_orbit_eV": 0.0, "states_at_fermi_level_with_spin_orbit_per_eV_per_atom": null, "dimensions_of_bonding": 3, "is_polar": false, "nearest_neighbours_Å": {"Zn–Sb": 2.59, "Zn–Bi": 2.72, "Ca–Sb": 3.17}, "neighbours": {"Ca": "3 Sb (1 at 3.17 and 2 at 3.19 Å), 3 Zn (2 at 3.33 and 1 at 3.54 Å) and 3 Bi (2 at 3.36 and 1 at 3.56 Å)", "Zn": "1 Sb at 2.59 Å, 2 Bi at 2.72 Å and 6 Ca (4 at 3.33 and 2 at 3.54 Å)", "Bi": "2 Zn at 2.72 Å (113° apart) and 6 Ca (4 at 3.36 and 2 at 3.56 Å)", "Sb": "1 Zn at 2.59 Å and 6 Ca (2 at 3.17 and 4 at 3.19 Å)"}, "shortest_distances_of_other_pairs_Å": {"Ca–Ca": 3.89}, "lowest_mixture_of_other_formulas": [{"formula": "Ca2ZnSb2", "space_group": "Pnma", "share_of_atoms": 0.5, "formation_energy_eV_per_atom": -0.956, "structure_is_by_analogy": true}, {"formula": "Ca9Zn4Bi9", "space_group": "Pbam", "share_of_atoms": 0.487, "formation_energy_eV_per_atom": -0.812, "structure_is_from": "the Materials Project"}, {"formula": "Ca4Zn51", "space_group": "R-3", "share_of_atoms": 0.012, "formation_energy_eV_per_atom": -0.193, "structure_is_from": "the Materials Project"}, {"formula": "Bi", "share_of_atoms": 0.001}], "energy_above_that_mixture_meV_per_atom": 10}, "notes_on_the_results": {"notes": ["The values with spin–orbit coupling rest on a further run, with no atom moved. All the others leave it out. In our tests on six compounds, our DFT code and VASP differed by 0.01 eV per atom on average in the coupling's effect on the formation energy. Its states at the Fermi level have no value with spin–orbit coupling, since the mesh of k-points doesn't resolve so few.", "With a gap as narrow as this crystal's, r²SCAN+rVV10 can put the wrong valley lowest, as it does in Ge.", "The formation energy is relative to fcc Ca, hcp Zn, rhombohedral Bi and rhombohedral Sb.", "No moments survive from a start with parallel spins.", "The band gap is indirect, from Γ to a point near k = (0, 0, 0.11). At their nearest, the two edges' k-points lie 0.09 Å⁻¹ apart. The least direct gap lies at a point near k = (0, 0, 0.04). Here k is in the reciprocal axes of the conventional cell.", "With spin–orbit coupling any gap is at most 0.03 eV."], "on_the_method": {"known_error": "On compounds with a large volume per atom in our tests, it missed measured formation enthalpies by 0.06 eV per atom and volumes by 1.7% on average. Its competing phases and elements may have used any of our builds. Put on one zero, their energies agreed within 0.13 meV per atom in nine of ten, but about one magnetic run in fifty ended in another state."}}, "run_times": {"relaxation_and_ground_state": ["The learned potential PET-MAD, first guess at the structure, which DFT may not use (10 atoms): 14 s on 4 vCPUs (AMD EPYC).", "Our DFT code, r²SCAN+rVV10 single point, 5 runs (10 atoms): from 10 s (54 k-points, light settings) to 19 s (128 k-points) on 4 vCPUs (AMD EPYC), summing to 71 s.", "Our DFT code, r²SCAN+rVV10 relaxation (10 atoms, 72 k-points, 6 steps): 16 s on 16 vCPUs (AMD EPYC).", "Our DFT code, r²SCAN+rVV10 single point with band energies (10 atoms, 90 k-points, bands at 112 k-points): 9 s on 16 vCPUs (AMD EPYC).", "Our DFT code, r²SCAN+rVV10 single point with band energies, 3 runs (10 atoms, 90 k-points): from 14 s (bands at 8 k-points) to 21 s (bands at 27 k-points) on 4 vCPUs (AMD EPYC), summing to 52 s.", "Our DFT code, r²SCAN+rVV10+SOC single point with band energies (10 atoms, 54 k-points, bands at 16 k-points): 15 s on 16 vCPUs (AMD EPYC).", "Our DFT code, r²SCAN+rVV10+SOC single point with density of states (10 atoms, 72 k-points, 576-point k-mesh for the density of states): 2.1 min on 16 vCPUs (AMD EPYC).", "Together these used 54 vCPU-minutes."]}}